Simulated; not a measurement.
{"molecule": "HfFCl2", "what": "The cross section and rate for the ionisation of dichlorofluorohafnium by electrons, with its polarisability, in the gas", "formula": "Cl2FHf", "about": "Each species is calculated as one molecule in vacuum, in its lowest form found. Molecules are chosen to fill series, and some have never been made.", "series": ["The ions of MFCl2, in the gas", "The ions of HfCl2X, in the gas", "The ions of HfFX2, in the gas", "The ions of HfFₙCl2, in the gas", "The ions of HfF₃₋ₙClₙ, in the gas", "The ions of HfFClₙ, in the gas"], "method": {"structure": "The lowest form found of the neutral, a doublet, from starts that the learned potential OrbMol-v2 proposed. It was relaxed in ωB97X-D3(BJ), in PySCF.", "cross_section": "The binary-encounter-Bethe (BEB) model of Kim and Rudd (Phys. Rev. A 50, 3954), a formula with no fitted constant, on the binding and kinetic energies of Hartree–Fock orbitals from PySCF 2.15.1. Those are in def2-TZVP. The level with the largest share (100%) of the orbital that ωB97X-D3(BJ)'s ion lacks is moved to ωB97M-V's vertical ionisation energy, as is any that lies above that, and the others keep Hartree–Fock's energies, which are often too deep. The rates depend strongly on those levels, so they're rougher than the peak. It's the total over all the ions that a collision gives, but leaves out excitation followed by autoionisation. Orbitals of like energies are listed together. Atoms beyond Ne have that basis uncontracted, and SBKJC core potentials, after Huo and Kim (Chem. Phys. Lett. 319, 576). Ionisation from those cores is left out.", "on_G₀W₀'s_levels": "The same sum, on ωB97X-D3(BJ)'s orbitals in that basis, with their binding energies from PySCF's G₀W₀ (density-fitted, by analytic continuation), and with no level moved. Each estimates a band of the photoelectron spectrum, without spin–orbit coupling, though beyond about 20 eV a real band often breaks up into satellites. Levels that DFT puts deeper than 40 eV only keep DFT's energies, and are marked so. A level's make-up is Löwdin's, in the free atoms' orbitals. Each spin has levels of its own, which only roughly stand for the ion's multiplets.", "dipole_and_polarisability": "ωB97M-V without its VV10 term, in PySCF, with all electrons in x2c-TZVPPall and diffuse functions. The polarisability is the electronic part alone, from the dipole in small static fields."}, "checks_against_measurements": ["On 1 measured peak cross section of a transition metal's compound, BEB on Hartree–Fock's levels is off by 0.30 Å² (2.0%), but that is too few to judge. BEB on G₀W₀'s levels is off by 9.7%.", "The rates, and the cross sections away from the peak, aren't checked.", "On 23 measured first photoelectron bands of transition metals' compounds (mostly closed shells), G₀W₀ is off by a mean of 0.25 eV (2.6%) and at most 0.7 eV, which passes the limit of 5% that was set beforehand. Their deeper levels aren't checked.", "On 16 measured polarisabilities (of hydrides, halides, three metallocenes and OsO4), ωB97M-V is off by a mean of 0.31 Å³ (3.6%), which passes the limit of 6% that was set beforehand, as do its trends. It had no case like this one, so this counts as unchecked."], "vertical_ionisation_energy_eV": {"ωB97M-V": 8.14, "PBE0-D3(BJ)": 8.19, "r²SCAN-D4": 8.23, "B2GP-PLYP-D3(BJ)": 8.13, "CCSD(T)": 8.12}, "Hartree–Fock_orbitals_[binding_eV,kinetic_eV,electrons]": [[9.1, 26.2, 1, "moved to the ionisation energy"], [13.1, 22.6, 4], [13.3, 22.5, 4], [14.0, 27.3, 2], [14.7, 24.7, 2], [17.6, 78.9, 4], [18.3, 81.9, 2], [29.4, 15.8, 4], [41.3, 100.1, 2], [45.8, 43.6, 2], [47.0, 42.8, 2], [47.5, 49.9, 2], [83.1, 33.1, 2], [715.2, 1013.4, 2]], "BEB_cross_section_Å²": {"10 eV": 0.232, "12 eV": 0.466, "15 eV": 1.42, "20 eV": 3.93, "30 eV": 7.3, "50 eV": 10.0, "70 eV": 10.7, "100 eV": 10.4, "200 eV": 8.4, "500 eV": 5.0, "1000 eV": 3.05}, "its_peak": {"eV": 76, "Å²": 10.7}, "BEB_rate_coefficient_for_Maxwellian_electrons_m³_per_s": {"kT = 2 eV": {"value": 3.2e-16, "with_the_methods'_highest_and_lowest_ionisation_energies": [3e-16, 3.2e-16]}, "kT = 3 eV": {"value": 2.3e-15, "with_the_methods'_highest_and_lowest_ionisation_energies": [2.2e-15, 2.3e-15]}, "kT = 5 eV": {"value": 1.4e-14, "with_the_methods'_highest_and_lowest_ionisation_energies": [1.4e-14, 1.4e-14]}, "kT = 10 eV": {"value": 7.4e-14, "with_the_methods'_highest_and_lowest_ionisation_energies": [7.3e-14, 7.4e-14]}}, "on_G₀W₀'s_levels": {"G₀W₀_levels_[binding_eV,kinetic_eV,electrons,make-up]": [[8.1, 25.8, 1, "63% Hf 5d, 33% Hf 6s"], [12.4, 23.1, 4, "96% Cl 3p"], [12.6, 23.3, 4, "88% Cl 3p"], [13.2, 29.9, 2, "85% Cl 3p"], [13.9, 25.3, 2, "81% Cl 3p"], [15.5, 78.0, 4, "89% F 2p"], [16.1, 81.2, 2, "86% F 2p"], [24.9, 15.8, 4, "90% Cl 3s"], [35.8, 106.5, 2, "86% F 2s"], [42.3, 43.4, 3, "99% Hf 5p", "DFT's"], [42.9, 44.1, 3, "93% Hf 5p", "DFT's"], [74.7, 33.6, 2, "99% Hf 5s", "DFT's"], [673.8, 1012.9, 2, "100% F 1s", "DFT's"]], "BEB_cross_section_Å²": {"10 eV": 0.241, "12 eV": 0.479, "15 eV": 1.87, "20 eV": 4.77, "30 eV": 8.5, "50 eV": 11.4, "70 eV": 12.0, "100 eV": 11.7, "200 eV": 9.33, "500 eV": 5.52, "1000 eV": 3.36}, "its_peak": {"eV": 73, "Å²": 12.0}, "BEB_rate_coefficient_for_Maxwellian_electrons_m³_per_s": {"kT = 2 eV": 3.7e-16, "kT = 3 eV": 2.7e-15, "kT = 5 eV": 1.7e-14, "kT = 10 eV": 8.6e-14}, "agreement": "Its first level, at 8.10 eV, is within 1% of ωB97M-V's vertical ionisation energy without its spin–orbit shift. Its peak is 13% above that on Hartree–Fock's levels, and its rate at kT = 3 eV is 21% above theirs."}, "in_ωB97M-V": {"dipole_moment_D": 0.02, "mean_polarisability_Å³": 10.5}, "atoms_in_ωB97X-D3(BJ)_Å": "Hf 0.000 0.000 0.000; F -0.451 -0.086 -1.840; Cl 1.698 1.456 0.669; Cl -1.163 -1.351 1.508", "run_times": ["ωB97X-D3(BJ) relaxations of a neutral species, with its vibrations, and its single points in four functionals and with spin–orbit coupling, and its ions at that structure, its Hartree–Fock orbitals and its dipole in small fields, in PySCF (4 atoms): 384 s on 4 vCPUs (AMD EPYC).", "ωB97X-D3(BJ) single points of a neutral and its cation, with the neutral's Hartree–Fock orbitals and G0W0 levels, in PySCF (4 atoms): 34 s on 4 vCPUs (AMD EPYC)."]}